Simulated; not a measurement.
{"formula": "Y2AlSi", "space_group": "P2_1/m", "property": "Bader charges", "method": {"name": "r²SCAN, with Bader's analysis of the density", "program": "our DFT code", "known_error": "In our tests on over 100 crystals, our DFT code's and VASP's mean charges of an element differed by 0.01 e in the median, and by about 0.3 e at most, in perchlorates, where our DFT code's match a calculation with all the electrons."}, "notes": ["A Bader charge is not an oxidation state: in a salt it's usually smaller, and in an alloy it also counts how the atoms share the space.", "Our own script averages the atoms' charges, and gives any maximum of the density on a bond between two like atoms of a non-metal or metalloid to those atoms.", "Electrons between the atoms, as in an electride, count as an atom's unless the density has a maximum there."], "caution": "The crystal's structure or ground state is in some doubt; see the notes after the results.", "values": {"mean_charges_e": {"Y": 1.51, "Al": -0.53, "Si": -2.49}, "mean_basin_volumes_Å3": {"Y": 17.9, "Al": 24.9, "Si": 33.4}}, "structure": {"cell": {"a": 5.853, "b": 3.978, "c": 8.486, "beta": 107.92}, "sites": [["Y", "2e", 0.2031, 0.25, 0.4239], ["Y", "2e", 0.7194, 0.25, 0.9338], ["Al", "2e", 0.639, 0.25, 0.2854], ["Si", "2e", 0.1443, 0.25, 0.7886]], "relaxed_in": "r²SCAN", "starting_structure": "a calculated one from the Alexandria database"}, "ground_state": {"method": "r²SCAN", "program": "our DFT code", "energy_above_hull_meV_per_atom": 5, "magnetic_order": "antiferromagnetic"}, "notes_on_the_results": {"notes": ["The remaining notes are on the crystal's structure and ground state.", "The crystal lies 5 meV per atom above another structure of this formula, one built by analogy with a form of Pr₂AlSi, in space group Amm2.", "Only some starts reach its moments, and DFT often gives such a metal moments that the real one lacks, so this one's may not be real."]}, "run_times": {"this_property": ["Our DFT code, r²SCAN single point with Bader charges (16 atoms, 270 k-points, spin-polarised): 47 s on 16 vCPUs (Intel Xeon)."]}}